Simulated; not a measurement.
{"formula": "KNd(CO3)2", "space_group": "Pmn2_1", "property": "elastic stiffness", "method": {"name": "r²SCAN, from the stresses under small strains with the atoms relaxed, at 0 K", "program": "our DFT code", "known_error": "In our tests of r²SCAN on semiconductors and insulators without moments, the bulk modulus was typically 6% from the measured one (167 crystals), and the shear modulus 4%, mostly too high (57)."}, "notes": ["The remaining notes are on the crystal's structure and ground state.", "Nd is calculated as trivalent, with its 4f electrons held in the core, so their moment and levels are left out. Its PAW file is pslibrary's, regenerated with an added f projector that was set by agreement with VASP.", "The gap in r²SCAN is usually too narrow, but the 4f levels that are left out, above all Pr's and Tb's, can really lie inside a wide gap, and make the real one narrower still."], "caution": "Some of these results are doubtful; see the notes after them.", "structure": {"cell": {"a": 9.754, "b": 6.495, "c": 8.538}, "sites": [["K", "4b", 0.2377, 0.0456, 0], ["Nd", "2a", 0, 0.4666, 0.2325], ["Nd", "2a", 0, 0.5317, 0.7343], ["C", "2a", 0, 0.9091, 0.2305], ["C", "2a", 0, 0.9734, 0.7454], ["C", "4b", 0.2496, 0.5376, 0.9253], ["O", "2a", 0, 0.1048, 0.2122], ["O", "2a", 0, 0.1696, 0.7504], ["O", "2a", 0, 0.8667, 0.8729], ["O", "2a", 0, 0.8762, 0.6131], ["O", "4b", 0.1137, 0.8079, 0.2381], ["O", "4b", 0.1337, 0.4713, 0.4923], ["O", "4b", 0.1387, 0.4651, 0.984], ["O", "4b", 0.2455, 0.6164, 0.7863]], "relaxed_in": "r²SCAN", "starting_structure": "a calculated one from the Materials Project"}, "values": {"bulk_modulus_GPa": null, "shear_modulus_GPa": null, "young_modulus_GPa": null, "poisson_ratio": null, "elastically_stable": null, "elastic_constants_GPa": null, "density_g_per_cm3": 3.73}, "ground_state": {"method": "r²SCAN", "program": "our DFT code", "energy_above_hull_meV_per_atom": 0, "magnetic_order_without_4f_moments": "none"}, "notes_on_the_results": {"notes": ["A strain of about 1% moves atoms by up to 0.31 Å, too far for the stresses to be taken as linear in it, so there are no reliable elastic constants. The crystal is very soft along that motion, or unstable. Atoms of the site O2, counting that element's sites in the structure's order, move furthest, one of them roughly along a, under the strain ε₂ = −1%, ε₅ = +1.5% (x along a and y in the plane of a and b).", "A linear fit to the stresses all the same gives, in GPa, C₁₁ = 127, C₁₂ = 19.9, C₁₃ = 37.9, C₂₂ = 158, C₂₃ = 11.6, C₃₃ = 81.9, C₄₄ = 12.6, C₅₅ = 39.8, C₆₆ = 3.8 (atoms relaxed under strains of about 1%, x along a and y in the plane of a and b). Hill's mean of those gives a bulk modulus of 54.6 GPa and a shear modulus of 21.5 GPa. These numbers may be far off, and don't count as results."]}, "run_times": {"this_property": ["Our DFT code, r²SCAN relaxation in a fixed cell for the elastic constants, 6 runs (40 atoms, 54 k-points): from 1.9 min (6 steps) to 3.5 min (9 steps) on 16 vCPUs (Intel Xeon), summing to 14 min."]}}